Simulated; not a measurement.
{"film": "amorphous In–Ga–Zn oxide (In:Ga:Zn = 2:1:2)", "defect": "an oxygen vacancy", "method": "Plane-wave PAW DFT in VASP 6.6.1, with the potentials In_d, Ga_d_GW, Zn, O and H, at 450 eV, in a periodic amorphous cell of about 72 metal atoms, made self-consistent at the one k-point (¼, ¼, ¼). Each run begins with a rough one in PBEsol, which in a charged cell gives a BRMIX warning, as it starts from neutral atoms. Every run is a single point at a structure that r²SCAN relaxed in our DFT code, in a cell that a learned potential had quenched. A defect's structure is a minimum from a search about one site. It needn't be the lowest there, nor its charge the stable one. The cell has one defect for about 100 O, and a uniform background cancels any charge. Its O are matched to the perfect film's by the least movement, which also names any vacant site, and a distance from the defect is from the nearest of that site and its H. r²SCAN and LAK are meta-GGAs, and HSE06 is a screened hybrid. A shift is a core electron's binding energy, as XPS sees it, less its element's mean in the perfect cell. An initial-state shift has no hole, and is that of the depth of r²SCAN's 1s level, for the metals too. A shift with the hole comes from the cost in total energy of taking an electron from one atom's O 1s, In 3d, Ga 2p or Zn 2p shell and out of the cell, while the valence electrons relax, without spin, and the atoms and the other core electrons are held. That cost less the 1s level's depth is set against its mean over eight O, or two atoms of that metal, drawn at random from the perfect cell, and the difference is added to the initial-state shift. A defect's cell is aligned with the perfect one on the levels of the half of the atoms that lie furthest from the defect. The atoms described are any hydroxyl's O, the nearest metal to any H on metal and, where electrons are trapped, the nearby metal or pair of metals whose spheres gain most s electrons in r²SCAN. Beside an H, those must also match the metals that hold the electrons in our DFT code. If that leaves no O or no metal, the most changed one is added, which is that within 4 Å whose 1s level the defect moves most, up or down. In, Ga and Zn count as bonded to O within 2.65, 2.35 and 2.5 Å, and to H within 2.45, 2.2 and 2.25, and H to O within 1.3.", "film's_making": "The film is modelled by 7 cubic, periodic and stoichiometric cells of 161 atoms, with no surface and no hydrogen of their own. A learned potential cooled each from a melt, at 10 K/ps from 1,900 to 700 K, at no pressure. 1 more of this film's cells was dropped for beginning to crystallise. r²SCAN relaxed the cells to zero pressure, though a cube keeps a shear stress of about 1 GPa, and aged them: it put a vacancy (neutral, and +2) or a proton at each O, or a hydride beside each metal atom, relaxed, undid that and relaxed again, and kept any form that was over 0.04 eV lower with no O–O or metal–metal bond. A wider search can still find lower ones. A sputtered or ALD film isn't made so, and its structure may differ.", "known_errors": "An initial-state shift can have the wrong sign beside a defect: in our first 450 or so defects, r²SCAN's hole added 0.4 to 1.0 eV at a hydroxyl, and took 0.3 to 1.0 eV from a metal with trapped electrons, 0.2 ± 0.1 from a hydride's metal and 0.1 ± 0.2 from an O beside a vacancy. Beside a charged defect that was alone, with no free carriers, the shifts would be roughly 0.2 eV higher for each positive charge and lower for each negative one, which can be 100% of them, and that isn't added. The few drawn atoms leave the zero of the shifts with a hole unsure by about 0.04 eV, or 8% of a shift of 0.5 eV. In five defects' cells, a cutoff of 600 eV or four k-points moved r²SCAN's shifts by at most 0.01 eV, or 2% of their mean size. Between gases, such shifts were within about 5% of those of PySCF with all electrons, though each metal had only two or three gases. No larger cell was tried, and no second code has repeated a film.", "lab_check": "Against hydroxyls' measured O 1s shifts in eight crystalline hydroxides and oxyhydroxides, r²SCAN's were 14% (0.16 eV) off on average, mostly too small, which passes our bar of 25%. LAK's and HSE06's were 12% off. In amorphous InGaZnO₄, ZnGa₂O₄ and ZnAl₂O₄, seven separations of O 1s from a metal's line, less the same in that metal's own oxide, were 92% (0.23 eV) off in r²SCAN, which misses that bar, though the sources themselves scatter by 0.1 to 0.3 eV. The shifts of metal–metal bonds in GaSe and InSe had the right sign and were 33% too small, but are too few for a test. No shift at a vacancy or a hydride was checked.", "series": "XPS shifts: oxygen vacancies in amorphous In–Ga–Zn oxide (In:Ga:Zn = 2:1:2)", "cell": {"name": "cell 1, site 77", "atoms_with_no_defect": "In28 Ga14 Zn28 O91", "side_Å": 12.74, "film's_density_g/cm³": 6.03}, "charge": "0", "metals_about_the_vacant_site_in_the_perfect_film": "In3", "atoms_within_4_Å_of_the_defect_or_described_below,_by_their_numbers_in_this_cell,_xyz_in_Å": "the vacant site: 0.00 0.00 0.00; In 7: -1.13 1.01 1.06; In 18: 1.80 0.49 0.20; O 151: 1.95 -1.26 -0.99; In 13: 0.18 -2.38 -0.88; O 85: -1.47 -1.22 -1.91; O 70: -3.01 0.14 0.60; O 89: 1.82 2.38 -0.77; O 143: -0.95 -0.55 2.91; O 149: 1.99 0.66 2.34; In 3: -1.34 0.66 -2.88; O 82: 0.73 0.82 -3.18; O 150: -1.22 -3.11 0.41; Zn 61: -3.25 -0.77 -1.08; O 97: -0.57 2.17 2.83; O 152: -1.20 2.67 -2.27; Ga 35: 0.51 3.18 -1.85; In 26: 2.06 -0.74 -3.15; Zn 46: 1.39 2.54 2.60; O 126: -2.22 3.13 0.87; In 14: 0.96 -0.57 3.82", "about_this_form": ["In r²SCAN this form's highest filled level lies 0.3 to 0.7 eV under the conduction edge. "], "atoms": [{"line": "O 1s of atom 151", "is": "the most changed O within 4 Å", "neighbours_(and_how_many_O_each_metal_has)": "In at 2.09 Å (5 O), In at 2.12 Å (4 O), In at 2.23 Å (6 O), In at 2.47 Å (7 O)", "from_the_defect_Å": 2.52, "in_the_perfect_film": "In at 2.12 Å (5 O), In at 2.16 Å (6 O), In at 2.21 Å (6 O), In at 2.25 Å (7 O)", "moved_from_there_Å": 0.22, "initial-state_shift_in_r²SCAN_eV": 0.53, "of_which_the_change_from_the_perfect_film_eV": 0.35, "shift_with_the_hole_eV": {"r²SCAN": 0.05, "LAK": 0.02, "HSE06": 0.07}}, {"line": "In 3d of atom 7", "is": "a metal with a share of the trapped electrons", "neighbours": "O at 2.12, 2.19, 2.39 and 2.42 Å; nearest metal In at 3.10 Å", "from_the_defect_Å": 1.85, "in_the_perfect_film": "O at 2.07, 2.08, 2.12, 2.28 and 2.32 Å; nearest metal Zn at 3.18 Å", "moved_from_there_Å": 0.3, "s_electrons_gained_in_r²SCAN": 0.14, "initial-state_shift_in_r²SCAN_eV": 0.21, "of_which_the_change_from_the_perfect_film_eV": 0.15, "shift_with_the_hole_eV": {"r²SCAN": -0.52, "LAK": -0.51, "HSE06": -0.55}}, {"line": "In 3d of atom 18", "is": "a metal with a share of the trapped electrons", "neighbours": "O at 2.12, 2.13, 2.16 and 2.26 Å; nearest metal Zn at 3.07 Å", "from_the_defect_Å": 1.88, "in_the_perfect_film": "O at 2.09, 2.12, 2.12, 2.15 and 2.16 Å; nearest metal Zn at 3.00 Å", "moved_from_there_Å": 0.26, "s_electrons_gained_in_r²SCAN": 0.06, "initial-state_shift_in_r²SCAN_eV": 0.52, "of_which_the_change_from_the_perfect_film_eV": 0.48, "shift_with_the_hole_eV": {"r²SCAN": -0.04, "LAK": -0.06, "HSE06": -0.05}}], "other_atoms_within_4_Å": {"columns": "the atom (and its neighbours), its distance from the defect in Å, its initial-state shift in r²SCAN, and the change in that from the perfect film, in eV", "rows": ["In 13 (5 O, was 6 O) 2.54 0.48 0.23", "O 85 (In2Zn2) 2.70 0.33 0.21", "O 70 (InZn2) 3.08 -0.26 -0.13", "O 89 (In2GaZn) 3.09 0.37 -0.01", "O 143 (In3Zn) 3.11 -0.02 -0.14", "O 149 (In2Zn2) 3.14 0.44 -0.04", "In 3 (5 O) 3.25 0.04 0.06", "O 82 (In2Zn) 3.37 -0.53 0.06", "O 150 (In2Ga) 3.37 0.08 0.18", "Zn 61 (4 O) 3.51 0.10 0.01", "O 97 (In2Zn2) 3.61 -0.52 -0.17", "O 152 (InGaZn) 3.71 0.38 -0.02", "Ga 35 (4 O) 3.71 0.12 0.00", "In 26 (6 O) 3.84 -0.03 0.15", "Zn 46 (4 O) 3.89 -0.16 -0.01", "O 126 (In3Zn) 3.94 -0.26 -0.11", "In 14 (5 O) 3.98 0.16 -0.13"]}, "initial-state_shifts_in_r²SCAN_of_the_cell's_90_O": {"mean_change_from_the_perfect_film_of_the_11_within_4_Å_eV": 0.02, "greatest_eV": {"here": 1.13, "at_the_same_sites_in_the_perfect_film": 1.14}, "number_over_+0.8_eV": {"here": 1, "at_the_same_sites_in_the_perfect_film": 1}}, "mean_seconds_for_one_hole_on_16_vCPUs,_with_the_last_two_starting_from_r²SCAN's_orbitals": {"the start in PBEsol": 505, "r²SCAN": 623, "LAK": 707, "HSE06": 2516}, "run_times": ["r²SCAN ground state, with core levels and field gradients, in VASP, 2 runs (160 to 161 atoms): 555 to 667 s each on 16 vCPUs (AMD EPYC, Intel Xeon).", "single points with a core hole in r²SCAN, then LAK, then HSE06, in VASP, 3 runs (160 atoms): 3,329 to 5,862 s each on 16 vCPUs (AMD EPYC, Intel Xeon).", "LAK ground state, with core levels and field gradients, in VASP (160 atoms): 755 s on 16 vCPUs (Intel Xeon).", "HSE06 ground state, with core levels and field gradients, in VASP (160 atoms): 4,024 s on 16 vCPUs (AMD EPYC)."]}